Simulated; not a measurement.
{"formula": "ScSn3", "space_group": "Cmcm", "property": "relaxed structure and formation energy", "method": {"name": "r²SCAN", "program": "dft", "known_error": "On alloys and other crystals with few anions or none in our tests, it missed measured formation enthalpies by 0.05 eV per atom and volumes by 1.5% on average. Its competing phases and elements may have used any of our builds. Put on one zero, their energies agreed within 0.13 meV per atom in nine of ten, but about one magnetic run in fifty ended in another state."}, "notes": ["A learned potential took the relaxation's first steps, and DFT finished it. No distortion of lower symmetry was looked for, except any that an order of spins or orbitals brings, so the crystal may be unstable against one.", "The values with spin–orbit coupling rest on a further run, with no atom moved. All the others leave it out.", "The hull is built from a list of measured and predicted phases of these elements, in the same method. Most of those were relaxed by a learned potential and then loosely by DFT, which in a few left the potential's cell as it was.", "In our tests the cohesive energies of 22 transition metals missed by 0.4 eV per atom on average, and a compound carries its elements' errors in proportion.", "The states at the Fermi level are averaged over about 0.1 eV.", "A label such as Sn1 counts that element's sites, in the structure's order.", "The formation energy is relative to hcp Sc (ferromagnetic in r²SCAN, unlike the real metal; the moments lower that metal by about 40 meV per Sc atom) and grey Sn.", "r²SCAN puts grey tin, the reference for Sn, about 0.1 eV per atom too far below white tin, the metal (against the real difference in Mehl et al., arXiv:2010.07168). So a metal's formation energy can be about 0.1 eV too high for each Sn atom, as our fit to measured intermetallics also finds, with a wide scatter. That changes its energy above the hull only where elemental Sn is a competing phase."], "structure": {"cell": {"a": 4.289, "b": 21.336, "c": 4.317}, "sites": [["Sc", "4c", 0, 0.0759, 0.25], ["Sn", "4c", 0, 0.4531, 0.25], ["Sn", "4c", 0, 0.6813, 0.25], ["Sn", "4c", 0, 0.8184, 0.25]], "relaxed_in": "r²SCAN", "before_relaxation": {"source": "a calculated one from the Alexandria database", "space_group": "Cmcm", "cell": {"a": 4.322, "b": 21.171, "c": 4.363}, "sites": [["Sc", "4c", 0, 0.0738, 0.25], ["Sn", "4c", 0, 0.4519, 0.25], ["Sn", "4c", 0, 0.6806, 0.25], ["Sn", "4c", 0, 0.8203, 0.25]]}}, "values": {"formation_energy_eV_per_atom": -0.328, "energy_above_hull_meV_per_atom": 27, "cohesive_energy_eV_per_atom": 3.78, "band_gap_eV": 0.0, "states_at_fermi_level_per_eV_per_atom": 0.37, "unenhanced_sommerfeld_coefficient_mJ_per_K2_per_mol_of_atoms": 0.86, "density_g_per_cm3": 6.74, "volume_Å3_per_atom": 24.69, "magnetic_order": "none", "formation_energy_with_spin_orbit_eV_per_atom": -0.328, "band_gap_with_spin_orbit_eV": 0.0, "states_at_fermi_level_with_spin_orbit_per_eV_per_atom": 0.36, "dimensions_of_bonding": 3, "is_polar": false, "nearest_neighbours_Å": {"Sn–Sn": 2.93, "Sc–Sn": 3.1}, "neighbours": {"Sc": "10 Sn at 3.10 to 3.39 Å", "Sn1": "6 Sn (2 at 2.94 and 4 at 3.59 Å) and 6 Sc (4 at 3.10 and 2 at 3.39 Å) [distorted cuboctahedron]", "Sn2": "7 Sn (1 at 2.93, 4 at 3.04 and 2 at 3.59 Å) and 2 Sc at 3.11 Å", "Sn3": "7 Sn (1 at 2.93, 4 at 3.04 and 2 at 3.59 Å) and 2 Sc at 3.12 Å"}, "shortest_distances_of_other_pairs_Å": {"Sc–Sc": 3.89}, "lowest_mixture_of_other_formulas": [{"formula": "ScSn2", "space_group": "I4_1/amd", "share_of_atoms": 0.75, "formation_energy_eV_per_atom": -0.473, "structure_is_from": "the Materials Project"}, {"formula": "Sn", "share_of_atoms": 0.25}], "energy_above_that_mixture_meV_per_atom": 27}, "notes_on_the_results": {"notes": ["Learned potentials relaxed some other structures of this formula and put them higher, and DFT didn't calculate them. The nearest are in space groups I4/mmm, Pm-3m and P6_3/mmc, and are estimated to lie about 100, 110 and 120 meV per atom higher.", "The relaxed crystal is itself among the listed phases, one from Alexandria.", "No lower state came from starting with parallel or opposed spins."]}, "run_times": {"relaxation_and_ground_state": ["The learned potential PET-MAD, first guess at the structure, which DFT may not use (8 atoms): 11 s on 4 vCPUs (Intel Xeon).", "r²SCAN single point, 11 runs: from 5 s (8 atoms, 160 k-points, light settings) to 38 s (16 atoms, 144 k-points, spin-polarised, light settings) on 4 vCPUs, summing to 3.5 min.", "r²SCAN relaxation (8 atoms, 243 k-points, 5 steps): 23 s on 4 vCPUs (Intel Xeon Platinum 8488C).", "r²SCAN single point with band energies (8 atoms, 270 k-points, bands at 214 k-points): 32 s on 4 vCPUs (Intel Xeon Platinum 8488C).", "r²SCAN single point with density of states (8 atoms, 100 k-points, 800-point k-mesh for the density of states): 19 s on 4 vCPUs (Intel Xeon 6975P-C).", "r²SCAN+SOC single point with density of states (8 atoms, 100 k-points, 800-point k-mesh for the density of states): 15 s on 16 vCPUs (AMD EPYC).", "Together these used 24 vCPU-minutes."]}}